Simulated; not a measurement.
{"property": "how strain changes a hop's barrier", "host": "polar orthorhombic HfO2", "formula": "HfO2", "defect": "an interstitial Ru", "symbol": "Ru_i", "method": "Plane-wave PAW DFT, in a supercell of 144 sites with one k-point away from Γ, Gaussian smearing of 0.01 eV and no symmetry, at 0 K and without vibrations, dispersion or spin–orbit coupling. The starts are the lowest form and the highest saddle of the lowest path for long-range travel that a search with elastic bands had found in r²SCAN, without strain and with an older build. r²SCAN relaxed the atoms to 0.005 eV/Å without strain, and to 0.01 at each strain of the series. The saddle, to twice those forces, came from a minimum-mode search that tested its curvature and order once but not its ends, and was mostly followed by relaxations across that mode and our own Newton steps along it. HSE06 and PBEsol each moved the atoms again, without strain. Each method has its own lattice and elastic constants, and its cutoff's middle is 570 eV in r²SCAN, 510 eV in HSE06 and 510 eV in PBEsol. Each relaxed cell was searched for lower electronic states. A strained one starts from the unstrained structure and magnetic order, so another form may come lower under strain. Dipoles come from the stress less the perfect supercell's, averaged over the defect's own symmetry. Charged formation energies have Kumagai and Oba's correction, with r²SCAN's static permittivity and its slope in the strain. Their dipoles take the band edge's own slope, in place of the program's estimated offset. A barrier is a plain difference of energies.", "known_error": "This kind missed its check against measurements. The main methods missed five measured migration volumes, all small, by 93% of their mean size on average. Only one was in a host with a gap, germanium, where r²SCAN has the right sign but over twice the size. No saddle's anisotropy was checked. A migration volume can depend on the supercell's size, mostly in oxides and Ge. In r²SCAN a larger supercell changed 13 of 77 migration volumes by over 10% and 0.5 Å³, with a median of 19% among those. Ten of them were among the 32 in oxides, and two among the five in Ge.", "definitions": "Strain and stress are positive in tension. The conventional cell's a lies along x and its b in the plane of x and y, and tensors are listed as xx, yy, zz, yz, xz and xy. The elastic dipole is minus the formation energy's slope in the strain, with the atoms' chemical potentials fixed. The relaxation volume is that energy's slope in the pressure, where 1 Å³ is 6.24 meV/GPa. It's the crystal's change of volume at a fixed number of sites. An atom's listed neighbours are only its nearest, and may leave out bonds that are over about a tenth longer. A charged defect's values depend on where its electrons go, and have the Fermi level tied to the valence band's top unless they name the conduction band. Where a strain splits either edge, dipoles and slopes take its mean. The barrier is the saddle's energy over the lowest form's, which needn't lie beside it, and leaves out the defect's formation. The migration dipole is the saddle's less the mean over the lowest form's orientations, and a positive migration volume means that pressure raises the barrier. Under biaxial strain the crystal is a film on the named plane with a free face, and under uniaxial stress a bar along the named direction with free sides, both by linear elasticity.", "notes": ["Another saddle on the path lay within 0.15 eV of this one, and could become the highest under strain.", "This charge needn't be the stable one at a given Fermi level.", "Without strain, one such path runs only along one line, or any equivalent one, and the search found none as low that spreads further.", "In HSE06 the program doubted the state or energy of the saddle (changed_orbitals).", "In r²SCAN the search for lower electronic states lowered the saddle by 0.03 eV, and the values are for that lower state.", "The series has no value for the saddle at any strain, since its run didn't start in the same electronic state."], "host_crystal": {"space_group": "Pca2_1", "a_b_c_Å": {"r²SCAN": [5.246, 5.03, 5.059], "HSE06": [5.245, 5.034, 5.061], "PBEsol": [5.228, 5.018, 5.042]}, "volume_per_atom_Å3": {"r²SCAN": 11.12, "HSE06": 11.14, "PBEsol": 11.02}, "bulk_modulus_GPa": {"r²SCAN": 223, "HSE06": 222, "PBEsol": 222}, "elastic_constants_in_r²SCAN_GPa": {"C11": 391, "C12": 149, "C13": 112, "C22": 419, "C23": 134, "C33": 411, "C44": 98, "C55": 94, "C66": 138}, "band_gap_eV": {"r²SCAN": 4.94, "HSE06": 6.09, "PBEsol": 4.34}, "gap_under_pressure_meV_per_GPa": {"r²SCAN": 11.1, "HSE06": 8.8, "PBEsol": 11.4}}, "lowest_form": {"charge": 2, "net_spin_μB": 0, "structure_in_r²SCAN": {"point_group_within_0.1_Å": "1", "in_words": "One Ru lies between the sites, with 6 O at 2.01 to 2.14 Å, 1 Hf at 2.53 Å and 3 Hf at 2.68 to 2.80 Å. The host's other largest moves are O by 0.50 Å, O by 0.40 Å and Hf by 0.34 Å.", "nearest_atoms_Å": ["Ru 0.00 0.00 0.00", "O 1.39 0.97 -1.09", "O -1.15 -1.38 0.91", "O -0.44 -1.30 -1.53", "O -1.29 1.36 -0.88", "O -0.07 1.45 1.52", "O 1.44 -1.30 0.91", "Hf -2.52 -0.21 -0.14", "Hf 0.85 -0.11 2.54", "Hf 0.48 2.65 -0.24", "Hf 0.40 -2.76 -0.19"]}, "Bader_charges_and_volumes_in_r²SCAN": "Ru +1.02 e and 11.1 Å³; the perfect host's Hf +2.74 e and 9.8 Å³; the perfect host's O -1.37 e and 11.8 Å³", "elastic_dipole_eV": {"r²SCAN": [39.7, 22.8, 22.9, 2.1, 2.7, 1.7], "HSE06": [40.2, 21.9, 22.9, 1.9, 2.9, 1.6], "PBEsol": [35.7, 21.1, 21.1, 2.1, 3.0, 1.9]}, "relaxation_volume_Å3": {"r²SCAN": 20.8, "HSE06": 21.0, "PBEsol": 18.7}, "relaxation_volume_with_the_Fermi_level_at_the_conduction_band_Å3": {"r²SCAN": 24.3, "HSE06": 23.8, "PBEsol": 22.4}}, "saddle": {"charge": 2, "net_spin_μB": 0, "structure_in_r²SCAN": {"point_group_within_0.1_Å": "1", "in_words": "One Ru lies between the sites, with 4 O at 1.94 to 2.15 Å and 2 Hf at 2.37 to 2.48 Å. One O has 1 Ru at 1.94 Å and 3 Hf at 2.06 to 2.17 Å, and lies 0.80 Å from a site of O, which in the perfect crystal has 4 neighbours at a mean 2.18 Å. The host's other largest moves are O by 0.65 Å, Hf by 0.61 Å, O by 0.43 Å and O by 0.39 Å.", "nearest_atoms_Å": ["O -0.43 0.86 -0.14", "Ru 0.43 -0.86 0.14", "O 1.03 -2.60 0.86", "Hf -0.97 1.89 1.57", "O -1.47 -1.59 0.62", "Hf 1.25 1.79 -1.09", "O 2.18 0.37 0.15", "Hf -1.55 -0.56 -1.33", "Hf 1.99 -0.86 1.92", "O -2.81 0.50 0.03", "O 2.33 -1.69 3.67"]}, "Bader_charges_and_volumes_in_r²SCAN": "Ru +1.02 e and 11.8 Å³; O -1.23 e and 9.2 Å³", "elastic_dipole_eV": {"r²SCAN": [38.0, 28.5, 29.5, -2.6, 19.5, -3.5], "HSE06": [39.4, 28.4, 30.8, -1.7, 20.4, -3.6], "PBEsol": [29.2, 20.8, 21.5, -5.5, 17.5, -2.4]}, "relaxation_volume_Å3": {"r²SCAN": 23.2, "HSE06": 24.1, "PBEsol": 17.2}, "relaxation_volume_with_the_Fermi_level_at_the_conduction_band_Å3": {"r²SCAN": 26.7, "HSE06": 26.9, "PBEsol": 20.9}}, "hop": {"largest_moves_between_its_ends": "Ru by (0.8, 0.0, -1.4) Å", "barrier_eV": {"r²SCAN": 3.56, "HSE06": 3.8, "PBEsol": 3.67}, "migration_dipole_eV": {"r²SCAN": [-1.7, 5.7, 6.6, -2.6, 19.5, -3.5], "HSE06": [-0.8, 6.6, 7.9, -1.7, 20.4, -3.6], "PBEsol": [-6.5, -0.2, 0.4, -5.5, 17.5, -2.4]}, "migration_volume_Å3": {"r²SCAN": 2.4, "HSE06": 3.1, "PBEsol": -1.5}, "slopes_of_the_barrier": {"meV_per_%_of_biaxial_strain": {"(0 0 1)": {"r²SCAN": 0, "HSE06": -12, "PBEsol": 70}}, "meV_per_%_of_strain_under_uniaxial_stress": {"[1 0 0]": {"r²SCAN": 45, "HSE06": 40, "PBEsol": 65}}}, "classical_rates_with_an_assumed_prefactor_of_1e13_per_s": {"at_400_°C": {"log10_of_hops_per_s": {"r²SCAN": -13.6, "HSE06": -15.5, "PBEsol": -14.4}, "factor_at_1_GPa_of_pressure": {"r²SCAN": 0.77, "HSE06": 0.72, "PBEsol": 1.2}, "range_of_the_methods_in_decades": 1.9}}}, "agreement_of_the_methods": "Each of the defect's volumes and slopes has 3 methods. Of the 7 that aren't close to zero, they differ on the sign of 2 (the migration volume and the biaxial slope for the barrier on (0 0 1)), and their range is a median 29% of the largest size.", "series_in_r²SCAN": {"hydrostatic_pressure": {"volume_change_%": [-1.5, 0.0, 1.5], "pressure_GPa": [3.49, 0.0, -3.19], "lowest_form": {"mean_distance_from_Ru_to_its_6_nearest_O_Å": [2.062, 2.067, 2.072]}, "saddle": {"mean_distance_from_Ru_to_its_4_nearest_O_Å": [null, 2.039, null]}, "barrier_eV": [null, 3.556, null]}, "biaxial_strain_on_(0 0 1)": {"strain_%": [-2.0, -1.0, 0.0, 1.0, 2.0], "stress_GPa": [-10.48, -5.03, 0.0, 4.53, 8.4], "volume_change_per_unit_strain": 1.4, "lowest_form": {"mean_distance_from_Ru_to_its_6_nearest_O_Å": [2.059, 2.062, 2.067, 2.072, 2.079]}, "saddle": {"mean_distance_from_Ru_to_its_4_nearest_O_Å": [null, null, 2.039, null, null]}, "barrier_eV": [null, null, 3.556, null, null]}, "uniaxial_stress_along_[1 0 0]": {"strain_%": [-1.0, 0.0, 1.0], "stress_GPa": [-3.38, 0.0, 3.15], "volume_change_per_unit_strain": 0.52, "lowest_form": {"mean_distance_from_Ru_to_its_6_nearest_O_Å": [2.066, 2.067, 2.067]}, "saddle": {"mean_distance_from_Ru_to_its_4_nearest_O_Å": [null, 2.039, null]}, "barrier_eV": [null, 3.556, null]}}, "run_times": ["r²SCAN relaxation and search for lower states of the perfect supercell, in the DFT code (144 atoms): 171 s on 16 vCPUs (AMD EPYC).", "r²SCAN relaxation and search for lower states, in the DFT code (145 atoms): 302 s on 16 vCPUs (AMD EPYC).", "r²SCAN relaxations and searches for lower states under strain of the perfect supercell, in the DFT code, 3 runs (144 atoms): 252 to 462 s each on 16 vCPUs (AMD EPYC).", "r²SCAN relaxations and searches for lower states under strain, in the DFT code (145 atoms): 5,083 s on 16 vCPUs (Intel Xeon).", "r²SCAN saddle search and search for lower states, in the DFT code (145 atoms): 3,924 s on 16 vCPUs (Intel Xeon).", "r²SCAN saddle searches and searches for lower states under strain, in the DFT code (145 atoms): 9,804 s on 16 vCPUs (Intel Xeon).", "HSE06 relaxation and search for lower states of the perfect supercell, in the DFT code (144 atoms): 43 s on one H200.", "HSE06 relaxation and search for lower states, in the DFT code (145 atoms): 1,539 s on 16 vCPUs (AMD EPYC).", "HSE06 saddle search and search for lower states, in the DFT code (145 atoms): 33,149 s on 16 vCPUs (Intel Xeon 6975P-C).", "PBEsol relaxation and search for lower states of the perfect supercell, in the DFT code (144 atoms): 105 s on 8 vCPUs (AMD EPYC).", "PBEsol relaxation and search for lower states, in the DFT code (145 atoms): 316 s on 8 vCPUs (Intel Xeon).", "PBEsol saddle search and search for lower states, in the DFT code (145 atoms): 3,657 s on 8 vCPUs (Intel Xeon)."]}